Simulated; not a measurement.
{"formula": "Bi0.208Sb1.792S3", "space_group": "Pnma", "property": "random alloy", "of": {"alloy": "(Bi1-xSbx)2S3", "x": 0.896}, "method": {"name": "r²SCAN+rVV10 on a special quasirandom cell of 120 atoms, at 0 K and without the entropy of mixing; the gap is HSE06's without spin–orbit coupling, self-consistent on one k-point, plus what a dense mesh adds in the end members, and with degenerate band edges averaged", "program": "The DFT code, and icet 4.0 for the arrangement", "known_error": "In our tests on 150 semiconductors to which it gave 1 to 4 eV, HSE06 missed the measured gap by 0.3 eV on average, and was up to about 1 eV too narrow in ionic ones; in 15 alloys, mostly of tetrahedral semiconductors, its bowing was 0.2 eV off on average."}, "notes": ["A point with no name holds a band edge of an end member, and in the alloy may lie on a valley's slope.", "In our tests two codes' mixing energies differed by up to 1.3 meV per atom, which here would be 0.03 eV in the interaction parameter.", "The distances are means over each shared site's 3 or 5 nearest atoms.", "Bi is spread evenly over 2 kinds of site, though real atoms may prefer one.", "Coordinates of k are in the reciprocal axes of the conventional cell."], "values": {"band_gap_eV": 1.87, "band_gap_with_spin_orbit_eV": 1.74, "gap_type": "indirect", "valence_top_at": "Γ", "conduction_bottom_at": "zone-boundary point k = (0, 0, 0.5)", "least_direct_gap_eV": 1.95, "gaps_to_the_conduction_edge_at_other_points_eV": {"near k = (0.33, 0, 0)": 2.08, "near k = (0, 0.26, 0)": 2.1}, "bowing_at_this_x_eV": -0.01, "bowing_with_spin_orbit_eV": 0.5, "end_members_gaps_in_this_structure_eV": {"Bi2S3": 1.98, "Sb2S3": 1.82}, "mixing_energy_meV_per_atom": 0.5, "interaction_parameter_eV_per_shared_site": 0.014, "formation_energy_eV_per_atom": -0.333, "density_g_per_cm3": 4.8, "volume_Å3_per_atom": 24.76, "volume_above_vegards_law_percent": 0.0, "mean_nearest_neighbour_distances_Å": {"Bi–S": 2.73, "Sb–S": 2.64}}, "structure": {"cell": {"a": 11.456, "b": 3.859, "c": 11.2}, "sites": [[{"Bi": 0.104, "Sb": 0.896}, "4c", 0.0271, 0.25, 0.1733], [{"Bi": 0.104, "Sb": 0.896}, "4c", 0.3512, 0.25, 0.965], ["S", "4c", 0.0496, 0.25, 0.6231], ["S", "4c", 0.2057, 0.25, 0.309], ["S", "4c", 0.3762, 0.25, 0.5604]], "relaxed_in": "r²SCAN+rVV10", "starting_structure": "one between the relaxed Bi2S3 and Sb2S3, both begun in the structure of Bi2S3, which is a measured one from the Crystallography Open Database"}, "ground_state": {"method": "r²SCAN+rVV10", "program": "dft", "energy_above_hull_meV_per_atom": 1}, "notes_on_the_results": {"notes": ["The gap with spin–orbit coupling is HSE06's, less the 0.13 eV that the coupling takes from r²SCAN+rVV10's gap in this cell.", "The bowing is of the gap from Γ to zone-boundary point k = (0, 0, 0.5), which is 2.27 eV in Bi2S3 and 1.82 in Sb2S3.", "The structure is the supercell's average, in Bi2S3's symmetry, and the atoms lie up to 0.16 Å from its sites. A learned potential took the relaxation's first steps, and DFT finished it.", "The formation energy is relative to rhombohedral Sb, rhombohedral Bi and orthorhombic S₈."]}, "run_times": {"this_property": ["r²SCAN+rVV10 single point, 2 runs (20 atoms): 8 s (12 k-points) and 31 s (20 k-points, spin-polarised) on 4 vCPUs.", "r²SCAN+rVV10 relaxation (20 atoms, 20 k-points, 7 steps): 17 s on 4 vCPUs (AMD EPYC 9R45).", "r²SCAN+rVV10 relaxation (20 atoms, 90 k-points, 2 steps): 17 s on 16 vCPUs (AMD EPYC).", "r²SCAN+rVV10 single point with band energies, 3 runs (20 atoms, 20 k-points): from 5 s (bands at 22 k-points) to 8 s (bands at 59 k-points) on 16 vCPUs (AMD EPYC), summing to 20 s.", "r²SCAN+rVV10 single point with band energies, 2 runs (20 atoms, 20 k-points, bands at 10 k-points): 9 to 11 s each on 4 vCPUs (AMD EPYC).", "r²SCAN+rVV10+SOC single point with band energies, 2 runs (20 atoms, 12 k-points): 13 s (bands at 16 k-points) and 18 s (with a search for the band edges over many further k-points) on 16 vCPUs (AMD EPYC).", "The learned potential PET-MAD, first guess at the structure, which DFT may not use (20 atoms): 12 s on 4 vCPUs (Intel Xeon).", "r²SCAN+rVV10 single point, 4 runs (20 atoms): from 31 s to 54 s (both of those: 48 k-points) on 4 vCPUs (Intel Xeon), summing to 2.5 min.", "r²SCAN+rVV10 relaxation, 4 runs: from 7 s (20 atoms, 12 k-points, 6 steps) to 2.6 min (120 atoms, 2×2×2 k-mesh, 8 steps) on 16 vCPUs, summing to 3.4 min.", "r²SCAN+rVV10 relaxation (20 atoms, 12 k-points, 7 steps): 43 s on 4 vCPUs (Intel Xeon).", "r²SCAN+rVV10 single point with band energies, 4 runs: from 6 s (20 atoms, 20 k-points, bands at 18 k-points) to 70 s (120 atoms, 1 k-point, bands at 4 k-points) on 16 vCPUs (Intel Xeon), summing to 98 s.", "r²SCAN+rVV10 single point with band energies, 4 runs (20 atoms): from 12 s to 23 s (both of those: 20 k-points, bands at 8 k-points) on 4 vCPUs (Intel Xeon), summing to 63 s.", "The learned potential PET-MAD, relaxations of the shaken end members, with the choice of their supercell (120 atoms): 51 s on 4 vCPUs (Intel Xeon).", "HSE06 single point with band energies, 2 runs (20 atoms, bands at 5 k-points): 20 s (32 k-points) and 21 s (24 k-points) on 32 vCPUs (Intel Xeon).", "HSE06 single point with band energies, 2 runs (20 atoms, 6 k-points, bands at 5 k-points): 47 to 60 s each on 16 vCPUs (Intel Xeon).", "icet and the learned potential PET-MAD, search for a special quasirandom structure, and its relaxation to start DFT from (120 atoms): 78 s on 4 vCPUs (Intel Xeon).", "r²SCAN+rVV10+SOC single point with band energies, 3 runs: from 10 s (20 atoms, 6 k-points, bands at 5 k-points) to 2.2 min (120 atoms, 1 k-point, bands at 2 k-points) on 16 vCPUs (Intel Xeon), summing to 2.5 min.", "HSE06 single point with unfolded bands (120 atoms, 1 k-point, bands at 4 k-points): 38 min on 32 vCPUs (Intel Xeon).", "Together these used 24 vCPU-hours.", "Of these, the runs added for a random alloy's supercell (methods run: r²SCAN+rVV10, a learned potential, HSE06, r²SCAN+rVV10+SOC) used 24 vCPU-hours.", "A calculation may also rest on runs that weren't added for it.", "Its runs, timed or not, include those on its pure end members."]}}